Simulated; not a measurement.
{"formula": "CaMnCoSi2", "space_group": "I-4m2", "property": "magnetocrystalline anisotropy and orbital moments", "method": {"name": "r²SCAN with spin–orbit coupling, in the projected form, by second variation, summed by tetrahedra", "program": "dft", "known_error": "On 20 ferromagnetic metals in our tests, given their measured structures and orders, it had the measured easy direction for 16 and the anisotropy constant within a factor of two for 10, but another order can reverse its sign. r²SCAN has no unique form for spins that can tilt. On 60 random magnets with small cells, in the DFT code but with smearing, older PAW data and coarser k-meshes, the spin–orbit part in its multicollinear form, which we trust less, differed from the projected form's by a median of 21%, and had the other sign for 6. In the projected form, second variation came within 10% of self-consistent runs for 56 of the 58 of those that had both."}, "notes": ["In the calculated order, spins are opposed in all of the Co–Mn pairs at 2.79 Å and in none of the Co–Co pairs at 3.95 Å. The real crystal's pattern can be another.", "The anisotropy field is 2K/M, the magnetic hardness is √(K/μ₀M²), and the bound on the energy product is for a coercivity as large as that field.", "The anisotropy is for 0 K, and includes the dipolar energy. We haven't tested the orbital moments against measurements.", "The remaining notes are on the crystal's structure and ground state.", "r²SCAN puts the magnetic metals Cr, Fe and Co too low in energy beside many of their compounds, so one that has been made can seem unstable, most of all where that element is among its competing phases.", "r²SCAN can give a metal moments that are too large, or that the real one lacks, and can choose the wrong order."], "structure": {"cell": {"a": 3.949, "c": 10.146}, "sites": [["Ca", "2a", 0, 0, 0], ["Mn", "2c", 0, 0.5, 0.25], ["Co", "2d", 0, 0.5, 0.75], ["Si", "4e", 0, 0, 0.3757]], "relaxed_in": "r²SCAN", "starting_structure": "a calculated one from the Alexandria database"}, "values": {"anisotropy_constant_MJ_per_m3": 0.72, "anisotropy_energy_meV_per_magnetic_atom": 0.18, "easy_axis": "c", "direction_is_clear_of_the_k_point_error": true, "anisotropy_field_T": 5.0, "magnetic_hardness_parameter": 2.63, "bound_on_the_energy_product_kJ_per_m3": 26, "spin_magnetisation_T": 0.36, "orbital_moments_μB": {"spins along c": {"Mn": 0.017, "Co": 0.035}, "spins along a": {"Mn": 0.019, "Co": 0.022}}}, "ground_state": {"method": "r²SCAN", "program": "dft", "energy_above_hull_meV_per_atom": 45, "magnetic_order": "ferrimagnetic"}, "notes_on_the_results": {"notes": ["Spin–orbit coupling is added to the collinear state by second variation. In r²SCAN the spin moments within atomic spheres are Mn 2.96, Co −0.56, Si −0.06 μB. The magnetic atoms are taken to be those of Mn and Co.", "The easy axis is c. Spins at right angles to it, along a, cost 0.178 meV per magnetic atom more, so K = 0.72 MJ/m³.", "In meV per magnetic atom, the energy along a less that along c is made of +0.176 from spin–orbit coupling in second variation with smearing, −0.001 from removing the smearing and +0.002 from the dipolar fields between the atoms (without a sample's shape). Half the change in each element's spin–orbit energy is Ca +0.001, Mn +0.118, Co +0.060, Si −0.004. That splits what two elements cause together equally between them, and would add up to the first part if second order were exact.", "Orbital moments are means over a site's atoms, projected on orthogonalised (Löwdin) atomic orbitals, in second variation, and positive where parallel to the atom's spin.", "The dipolar part is summed over the spin density of the run without spin–orbit coupling. It leaves out each atom's field on itself, taking an atom to be all the points that lie nearest to it.", "In its projected form, r²SCAN sees the spin density only along the direction that is being tested, so a tilt of the spins away from that direction has no exchange field.", "The finest k-mesh has 4,096 points. The directions' energies are summed on it by tetrahedra, which have no smearing but converge more slowly with the k-mesh. The density, the spin and orbital moments and the elements' shares have a Gaussian smearing of 0.1 eV. The PAW data and the cutoff, of 561 eV, are the defaults of the DFT code."]}, "run_times": {"this_property": ["r²SCAN single point (5 atoms, 512 k-points, spin-polarised): 12 s on 4 vCPUs (Intel Xeon).", "NumPy and SciPy, dipolar sum over the spin density: 2 s on 4 vCPUs (Intel Xeon).", "r²SCAN single point with force-theorem magnetic anisotropy, continued from the converged state, 2 runs (5 atoms, 512 k-points, spin-polarised): 36 s and 99 s (4,096-point k-mesh for the non-self-consistent bands) on 4 vCPUs (Intel Xeon).", "Together these used 9.9 vCPU-minutes."]}}